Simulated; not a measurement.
{"formula": "Ag2CuTeSe4", "space_group": "I-4", "property": "plasma frequency and Fermi velocity", "method": {"name": "r²SCAN+rVV10", "program": "The DFT code and BoltzTraP2 26.3.1", "known_error": "In our tests on 28 metals, its plasma frequencies missed the measured ones by 13% in the median and were mostly too high, most of all in the magnets Fe and FeSn, at 1.7 and 2.6 times the measured."}, "notes": ["BoltzTraP2 interpolated the bands from 1061 irreducible k-points. The sums over the Fermi surface are at 300 K, without spin–orbit coupling. The plasma frequency is Drude's, unscreened. All electrons are taken to have one mean free path λ, which isn't calculated. Correlations that make electrons heavier are left out."], "structure": {"cell": {"a": 6.025, "c": 11.402}, "sites": [["Ag", "2a", 0, 0, 0], ["Ag", "2c", 0, 0.5, 0.25], ["Cu", "2b", 0, 0, 0.5], ["Te", "2d", 0, 0.5, 0.75], ["Se", "8g", 0.2298, 0.2372, 0.3873]], "relaxed_in": "r²SCAN+rVV10", "starting_structure": "a calculated one from the Alexandria database"}, "values": {"plasma_frequency_eV": 1.87, "rms_fermi_velocity_1e5_m_per_s": 2.48, "resistivity_times_mean_free_path_1e-16_ohm_m2": 37.8, "lowest_plasma_frequency_eV": 1.54, "highest_plasma_frequency_eV": 2.01, "resistivity_times_mean_free_path_along_best_axis_1e-16_ohm_m2": 31.2, "resistivity_times_mean_free_path_along_worst_axis_1e-16_ohm_m2": 65.1}, "ground_state": {"method": "r²SCAN+rVV10", "program": "dft", "energy_above_hull_meV_per_atom": 112, "magnetic_order": "none"}, "notes_on_the_results": {"notes": ["The plasma frequency is 2.01 eV in the ab plane and 1.54 along c, with a root mean square of 1.87. On their own k-mesh, these sums have 0.56 states per eV and atom at the Fermi level.", "The resistivity times λ is 31.2 × 10⁻¹⁶ Ω m² in the ab plane and 65.1 along c, with a harmonic mean of 37.8."]}, "run_times": {"this_property": ["r²SCAN+rVV10 single point with band energies, 7 runs (8 atoms, 245 k-points): from 10 s (bands at 67 k-points) to 90 s (bands at 1,061 k-points) on 16 vCPUs (AMD EPYC), summing to 3.9 min.", "BoltzTraP2, band interpolation and Boltzmann transport, 4 runs (8 atoms, 3 bands): from 2 s (67 irreducible k-points) to 6 s (1,061 irreducible k-points) on 4 vCPUs (AMD EPYC), summing to 13 s.", "Together these used 63 vCPU-minutes."]}}